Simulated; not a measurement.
{"formula": "MnAl6Si2", "space_group": "P-62m", "property": "electric field gradients and quadrupole couplings", "method": {"name": "r²SCAN", "program": "dft", "known_error": "In our tests on 74 crystals, none a known magnet or with a U, 83 quadrupole couplings lay typically 10% from the measured ones, but small ones can be far off, and in four salts with nearly degenerate d orbitals Fe's Mössbauer splittings were mostly 1.6 to 3 times too large."}, "notes": ["The gradients are for atoms at rest. Vzz is the tensor's principal value of largest size. A coupling is the size of eQVzz/h, for the isotope's tabulated quadrupole moment Q (Stone, IAEA, INDC(NDS)-0833, 2021). A site's number counts its element's sites in the structure's order.", "The remaining notes are on the crystal's structure and ground state.", "r²SCAN can give a metal moments that are too large, or that the real one lacks, and can choose the wrong order."], "caution": "Some of these results are doubtful; see the notes after them.", "values": {"sites": {"Mn": {"Vzz_1e21_V_per_m2": 4.55, "asymmetry": 0.03, "isotope": "55Mn", "quadrupole_coupling_size_MHz": 36.3, "highest_NQR_line_MHz": 10.9}, "Al1": {"Vzz_1e21_V_per_m2": -2.68, "asymmetry": 0.13, "Vzz_axis": "at right angles to c (towards a neighbouring Mn)", "isotope": "27Al", "quadrupole_coupling_size_MHz": 9.49, "highest_NQR_line_MHz": 2.84}, "Al2": {"Vzz_1e21_V_per_m2": 1.19, "asymmetry": 0.8, "Vzz_axis": "at right angles to c", "isotope": "27Al", "quadrupole_coupling_size_MHz": 4.22, "highest_NQR_line_MHz": 1.15}, "Si": {"Vzz_1e21_V_per_m2": 2.18, "asymmetry": 0.03}}}, "structure": {"cell": {"a": 6.745, "c": 3.52}, "sites": [["Mn", "1a", 0, 0, 0], ["Al", "3f", 0.3744, 0, 0], ["Al", "3g", 0.7429, 0, 0.5], ["Si", "2d", "1/3", "2/3", 0.5]], "relaxed_in": "r²SCAN", "starting_structure": "a calculated one from the Alexandria database"}, "ground_state": {"method": "r²SCAN", "program": "dft", "energy_above_hull_meV_per_atom": 142, "magnetic_order": "antiferromagnetic"}, "notes_on_the_results": {"notes": ["By Löwdin's projections, Al1's p orbital along the axis of Vzz holds 0.73 electrons, and the two across it 0.57 each on average; Al2's p orbital along the axis of Vzz holds 0.64 electrons, and the two across it 0.73 each on average. These counts move charge from anions to cations, so they compare only between sites with like neighbours, and to about 0.03 electron. In our tests an imbalance of under 0.2 electron followed the gradient poorly.", "At Mn and Si, a coarser mesh of k-points may change the gradient by up to a quarter, or by 0.04 × 10²¹ V/m² where it is small.", "The gradients are those of the magnetic state, whose order, uneven filling of the orbitals or slight distortion can give a site a gradient or an asymmetry that the structure's symmetry forbids. Where it makes a site's atoms differ, the largest is given. Vzz runs from +1.15 to +1.19 at Al2 and from +2.11 to +2.18 at Si. An NQR line leaves out the hyperfine field of that order, which would split it.", "Where the asymmetry is near 1, Vzz's sign and axis say little."]}, "run_times": {"this_property": ["r²SCAN single point with electric field gradients, 2 runs (36 atoms, spin-polarised): 45 s (100 k-points) and 75 s (192 k-points) on 16 vCPUs (AMD EPYC).", "r²SCAN single point (36 atoms, 224 k-points, spin-polarised): 1.7 min on 16 vCPUs (AMD EPYC).", "Together these used 59 vCPU-minutes."]}}